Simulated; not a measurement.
{"formula": "Hg2UF6", "space_group": "P-31m", "property": "band gap", "method": {"name": "HSE06, without phonons or spin–orbit coupling", "program": "dft", "known_error": "In our tests HSE06 left no gap in two magnets that are measured to have one of about 1 eV or more."}, "notes": ["The calculation keeps the crystal's symmetry, so it could miss a gap that needs orbitals or charges to order, or atoms to pair.", "The remaining notes are on the crystal's structure and ground state.", "A partly filled 5f shell has several states in r²SCAN, and a calculation can end in one that is up to 0.1 eV per atom above the lowest, with another gap and another ranking of the magnetic orders. In our tests against measurement, r²SCAN bound uranium's fluorides and chlorides too strongly, by 0.06 to 0.24 eV per atom, and most at its highest valences.", "The ground state's moments on uranium are the spins alone, without the orbital moments that spin–orbit coupling brings. The real moments on uranium, and their order, may be quite different, or they may vanish.", "r²SCAN+rVV10 can give a metal moments that are too large, or that the real one lacks, and can choose the wrong order."], "caution": "The crystal's structure or ground state is in some doubt; see the notes after the results.", "structure": {"cell": {"a": 4.944, "c": 7.28}, "sites": [["Hg", "2c", "1/3", "2/3", 0], ["U", "1b", 0, 0, 0.5], ["F", "6k", 0.334, 0, 0.3266]], "relaxed_in": "r²SCAN+rVV10", "starting_structure": "a calculated one from the Alexandria database"}, "values": {"band_gap_eV": 0.0}, "ground_state": {"method": "r²SCAN+rVV10", "program": "dft", "energy_above_hull_meV_per_atom": 30, "band_gap_eV": 0.0, "band_gap_with_spin_orbit_eV": 0.0, "magnetic_order": "ferromagnetic", "kind_of_order_is_decided_in_this_method": false}, "notes_on_the_results": {"notes": ["Neither spin has a gap at the Fermi level in HSE06.", "The remaining notes are on the crystal's structure and ground state.", "The magnetic order is undecided, since the lowest states are too close to rank with confidence.", "r²SCAN puts the filled 5f levels of uranium too high and the empty ones too low, which can close a gap, and then makes its magnetic order unreliable. Such salts are usually insulators, so the real crystal may well have a gap."]}, "run_times": {"this_property": ["HSE06 single point with band energies, 2 runs (9 atoms, 144 k-points, bands at 5 k-points, spin-polarised): 1.9 to 2.6 min each on 16 vCPUs (Intel Xeon).", "PBEsol+U single point, 5 runs (9 atoms, 18 k-points, spin-polarised): 3 to 12 s each on 4 vCPUs (AMD EPYC), summing to 29 s.", "PBEsol+U search for the lowest filling of the orbitals (9 atoms, 18 k-points, spin-polarised, light settings): 25 s on 4 vCPUs (AMD EPYC).", "Together these used 75 vCPU-minutes."]}}